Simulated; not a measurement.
{"material": "amorphous SiO₂/largely crystalline HfO₂ with an oxide layer of 75% Ti and 25% Bi", "family": "dipole layers between amorphous silica and largely crystalline hafnia", "design": {"dopant": "Ti", "codopant": "Bi", "share": 25}, "added_cations_1e14_per_cm2": {"Bi": 1.81, "Ti": 5.44}, "method": "Learned potentials made this structure. NEP89 quenched the two films, and PET-MAD relaxed them, and then, with every mass set to 25 u, melted the middle of the stack at 5000 K, held it at 3200 K for 4.5 ps, cooled it to 1400 K in 9 ps and then to 100 K, and relaxed it. r²SCAN at 500 eV (PAW, Γ point, dipole correction) then relaxed it for up to 12 steps, towards 0.12 eV/Å. Atoms tagged 0 stayed where the potentials put them, and those tagged 2 moved as one body. The undoped stacks' and crystalline oxides' values were calculated beforehand in the DFT code, with the same PAW files. A threshold shift is the vacuum step of a blank, which is the same stack with a layer of HfO₂, less this stack's.", "check_against_measurements": "This method missed its check: for six elements, differences between mean shifts were 0.32 V off, where 0.25 was allowed and predicting no change gives 0.44. That supports a large change's direction, and not its size. The other quantities are unchecked. No measured shift was compared for Bi. Measured with Ti alone, in other stacks: about +0.25 V for 1 nm of its oxide (Maeng et al., Applied Physics Letters 96, 082905, 2010).", "limits": "There is no silicon channel, gate metal or fixed charge, and the layer was put at the interface by hand. The potentials have no explicit long-range electrostatics. PET-MAD's energies favour large dipoles more than r²SCAN's do, so it probably exaggerates differences between layers. The slab's free faces can set its gap. The melt's height is fixed by an assumed volume for each oxide, which the added thickness mostly repeats.", "note": "This is one small glass. Its step scatters from glass to glass by 0.6 to 1.2 V, depending on the layer, so only the mean of many is a prediction. A state's shares are as the DFT code divides it among the atoms, and another division would give other shares.", "zero_of_the_shifts": "The blank only adds HfO₂ to HfO₂, which should shift nothing, yet its vacuum step lies 0.26 ± 0.05 V from that of the stack with no layer, for an unknown cause. So the zero of these shifts is unsure by about that much, and those from the blank were mostly more negative than the measured ones.", "threshold_shift_of_all_cells_V": {"mean": -0.28, "standard_error": 0.057, "cells": 126, "mean_from_the_stack_with_no_layer": -0.018}, "r2SCAN": {"vacuum_step_hafnia_less_silica_eV": -1.182, "slab_gap_eV": 3.127, "highest_filled_state_shares": {"O": 0.94, "Si": 0.0, "Hf": 0.05, "Bi": 0.0, "Ti": 0.01}, "lowest_empty_state_shares": {"O": 0.2, "Si": 0.01, "Hf": 0.01, "Bi": 0.0, "Ti": 0.77}, "threshold_shift_V": -0.24, "largest_force_left_eV_per_angstrom": 0.077, "dopants": {"Bi": {"effective_coordination_number": 3.48, "oxygen_bond_angstrom": 2.154, "share_of_its_oxygens_on_Si": 0.57, "share_of_its_oxygens_on_Hf": 0.29}, "Ti": {"effective_coordination_number": 4.5, "oxygen_bond_angstrom": 1.876, "share_of_its_oxygens_on_Si": 0.39, "share_of_its_oxygens_on_Hf": 0.52}}, "Si_O_Si_bridges": 40, "oxygens_on_one_Si": 16, "O_O_bonds": 0}, "structure_from_the_learned_potentials": {"cell_angstrom": [10.5, 10.5, 29.0], "elements": "O O Si O O O O O O Si Si O Si Si Si O O O Si O O O Si O O O Si Si O O Si O O O Si O Si O O Si O O O O O Si O Si O Si Si O O Si Si Si O O O O O Si O O O O Si Si O O O O Hf Hf O Hf O O Hf O Hf O O Hf Hf O Hf O Hf O O O O O O Hf O O O O O Hf O Hf O O Hf Hf O O Hf O O O O O O O O O Hf O O O O Hf O O Hf Hf Hf O O Hf O Hf Hf O O O O O Hf O O Bi O O O O O O O Bi Ti O Ti Ti Ti Ti Ti O O O O O O", "tags": "10000100011111010100010000011110100100011101110110011100100100010010101011121212111122212122221111112211112121212221212212112212111122222222112211111111111111111111111", "positions_angstrom": [[5.258, 4.436, 10.093], [2.27, 1.735, 8.313], [4.449, 5.534, 6.115], [8.019, 7.15, 5.122], [8.524, 3.012, 6.347], [1.687, 6.672, 10.882], [5.318, 6.712, 5.374], [0.569, 9.319, 8.563], [6.514, 10.289, 7.613], [2.931, 0.767, 9.443], [1.555, 7.919, 11.956], [5.864, 9.165, 9.733], [8.44, 1.424, 11.25], [3.931, 9.806, 13.017], [6.81, 8.898, 8.43], [9.588, 0.519, 10.54], [5.598, 1.404, 5.75], [8.338, 8.975, 9.025], [6.651, 0.181, 6.015], [6.735, 7.722, 7.32], [9.37, 0.597, 7.766], [4.543, 2.666, 18.949], [8.494, 4.187, 7.46], [1.124, 5.967, 8.238], [9.398, 8.479, 6.813], [2.342, 7.92, 7.091], [1.857, 1.486, 6.725], [9.828, 3.969, 10.029], [4.401, 1.034, 10.088], [3.038, 6.662, 14.382], [0.445, 10.487, 11.253], [7.057, 4.287, 8.16], [0.418, 0.546, 12.759], [2.818, 5.676, 6.021], [5.484, 4.293, 8.505], [0.892, 7.539, 13.39], [4.62, 2.615, 6.248], [8.17, 0.663, 5.578], [8.886, 5.684, 7.043], [6.994, 5.749, 14.573], [0.476, 1.051, 16.829], [7.07, 5.329, 13.02], [1.88, 10.378, 6.493], [2.929, 8.763, 12.208], [8.892, 3.006, 10.945], [0.868, 5.73, 9.849], [4.791, 5.529, 7.71], [1.161, 10.083, 16.862], [5.238, 10.072, 12.073], [1.972, 9.331, 7.726], [1.638, 6.504, 6.772], [9.716, 5.626, 10.129], [8.404, 1.302, 12.854], [7.689, 3.146, 16.273], [9.27, 1.555, 6.443], [6.573, 7.714, 5.7], [0.498, 8.894, 11.205], [0.367, 1.914, 6.166], [4.869, 4.063, 5.515], [6.977, 1.017, 10.642], [4.868, 2.918, 7.849], [9.285, 6.987, 6.161], [3.149, 9.836, 8.718], [7.565, 4.591, 15.572], [9.59, 3.572, 8.488], [6.321, 9.27, 5.228], [5.637, 0.047, 10.594], [9.541, 9.507, 8.069], [1.803, 0.685, 10.624], [3.066, 2.214, 5.928], [0.979, 4.085, 10.254], [0.346, 6.641, 5.77], [5.053, 4.383, 19.783], [8.375, 4.496, 19.698], [10.195, 0.462, 20.04], [3.13, 0.655, 22.34], [6.643, 0.428, 20.245], [8.38, 9.747, 21.862], [4.99, 9.59, 19.792], [6.629, 7.342, 23.875], [1.629, 3.109, 16.122], [3.278, 0.716, 13.422], [6.645, 5.733, 20.227], [6.452, 1.737, 18.483], [10.13, 5.902, 22.352], [3.126, 4.528, 23.825], [8.383, 3.238, 23.448], [6.808, 8.469, 19.798], [4.881, 8.49, 23.446], [8.312, 3.225, 17.836], [1.381, 7.019, 22.059], [4.878, 1.773, 22.055], [4.88, 7.021, 22.057], [3.128, 9.779, 23.808], [4.494, 7.809, 19.127], [8.425, 9.68, 19.646], [10.161, 5.679, 20.173], [1.474, 9.438, 15.415], [9.914, 3.167, 19.972], [0.2, 9.168, 17.81], [10.128, 7.341, 23.874], [3.13, 5.902, 22.352], [1.863, 7.74, 19.341], [1.173, 4.245, 19.585], [3.066, 1.886, 16.652], [0.352, 3.553, 17.554], [6.629, 5.905, 22.349], [9.942, 1.884, 18.402], [10.134, 2.088, 23.868], [2.033, 4.027, 14.287], [8.38, 8.492, 23.446], [1.26, 5.721, 18.158], [8.385, 4.497, 21.869], [1.384, 1.772, 22.05], [1.375, 9.744, 21.861], [1.864, 2.335, 19.166], [6.632, 9.784, 23.818], [5.095, 5.546, 18.154], [4.885, 9.745, 21.862], [10.135, 4.531, 23.826], [1.323, 9.552, 19.731], [3.13, 2.085, 23.875], [6.779, 3.212, 19.875], [9.921, 8.37, 20.022], [4.876, 4.495, 21.869], [4.879, 3.238, 23.45], [0.633, 2.094, 14.563], [6.63, 4.531, 23.82], [3.162, 6.517, 18.256], [6.56, 7.054, 18.407], [10.25, 7.09, 18.491], [3.104, 5.172, 20.01], [8.378, 7.021, 22.057], [10.132, 0.653, 22.342], [6.63, 2.091, 23.871], [1.38, 8.488, 23.446], [6.63, 0.656, 22.343], [3.132, 7.339, 23.878], [10.129, 9.782, 23.817], [8.381, 1.772, 22.055], [5.766, 7.927, 16.752], [3.158, 0.103, 20.231], [1.383, 3.237, 23.448], [1.38, 4.493, 21.866], [8.405, 5.994, 18.324], [6.02, 3.778, 12.005], [6.29, 2.435, 16.599], [2.362, 10.196, 17.962], [5.404, 5.994, 14.953], [9.152, 9.839, 15.05], [4.372, 3.962, 13.225], [2.98, 7.626, 16.567], [5.008, 0.301, 18.211], [1.986, 2.263, 12.86], [1.486, 7.621, 15.121], [3.094, 4.657, 16.425], [3.588, 4.948, 14.664], [4.56, 7.679, 15.481], [9.56, 1.024, 14.309], [8.837, 8.262, 15.892], [3.269, 1.415, 18.357], [8.654, 2.17, 15.415], [10.428, 7.212, 16.126], [4.502, 9.066, 14.346], [7.81, 7.125, 14.916], [8.297, 8.357, 17.659], [8.264, 0.682, 18.255]]}, "structure_after_r2SCAN": {"cell_angstrom": [10.5, 10.5, 29.0], "elements": "O O Si O O O O O O Si Si O Si Si Si O O O Si O O O Si O O O Si Si O O Si O O O Si O Si O O Si O O O O O Si O Si O Si Si O O Si Si Si O O O O O Si O O O O Si Si O O O O Hf Hf O Hf O O Hf O Hf O O Hf Hf O Hf O Hf O O O O O O Hf O O O O O Hf O Hf O O Hf Hf O O Hf O O O O O O O O O Hf O O O O Hf O O Hf Hf Hf O O Hf O Hf Hf O O O O O Hf O O Bi O O O O O O O Bi Ti O Ti Ti Ti Ti Ti O O O O O O", "tags": "10000100011111010100010000011110100100011101110110011100100100010010101011121212111122212122221111112211112121212221212212112212111122222222112211111111111111111111111", "positions_angstrom": [[5.261, 4.414, 10.091], [2.27, 1.735, 8.313], [4.449, 5.534, 6.115], [8.019, 7.15, 5.122], [8.524, 3.012, 6.347], [1.781, 6.627, 10.84], [5.318, 6.712, 5.374], [0.569, 9.319, 8.563], [6.514, 10.289, 7.613], [2.959, 0.768, 9.427], [1.636, 7.884, 11.9], [5.854, 9.15, 9.717], [8.489, 1.368, 11.205], [3.979, 9.791, 12.975], [6.81, 8.898, 8.43], [9.634, 0.464, 10.49], [5.598, 1.404, 5.75], [8.336, 8.977, 9.021], [6.651, 0.181, 6.015], [6.735, 7.722, 7.32], [9.37, 0.597, 7.766], [4.661, 2.569, 18.831], [8.494, 4.187, 7.46], [1.124, 5.967, 8.238], [9.398, 8.479, 6.813], [2.342, 7.92, 7.091], [1.857, 1.486, 6.725], [9.874, 3.939, 10.027], [4.436, 1.04, 10.051], [3.135, 6.598, 14.262], [0.489, 10.435, 11.209], [7.057, 4.287, 8.16], [0.46, 0.473, 12.714], [2.818, 5.676, 6.021], [5.484, 4.293, 8.505], [0.965, 7.472, 13.317], [4.62, 2.615, 6.248], [8.17, 0.663, 5.578], [8.886, 5.684, 7.043], [7.083, 5.662, 14.435], [0.566, 0.963, 16.714], [7.132, 5.195, 12.894], [1.88, 10.378, 6.493], [2.999, 8.738, 12.149], [8.953, 2.952, 10.927], [0.916, 5.694, 9.844], [4.791, 5.529, 7.71], [1.258, 10.003, 16.75], [5.285, 10.089, 12.045], [1.972, 9.331, 7.726], [1.638, 6.504, 6.772], [9.774, 5.592, 10.162], [8.441, 1.213, 12.801], [7.799, 3.088, 16.167], [9.27, 1.555, 6.443], [6.573, 7.714, 5.7], [0.57, 8.843, 11.145], [0.367, 1.914, 6.166], [4.869, 4.063, 5.515], [7.024, 0.986, 10.573], [4.868, 2.918, 7.849], [9.285, 6.987, 6.161], [3.149, 9.836, 8.718], [7.657, 4.53, 15.457], [9.59, 3.572, 8.488], [6.321, 9.27, 5.228], [5.666, 0.045, 10.561], [9.541, 9.507, 8.069], [1.835, 0.66, 10.598], [3.066, 2.214, 5.928], [1.033, 4.044, 10.205], [0.346, 6.641, 5.77], [5.171, 4.285, 19.657], [8.49, 4.406, 19.573], [10.314, 0.371, 19.918], [3.248, 0.552, 22.211], [6.748, 0.337, 20.114], [8.498, 9.643, 21.732], [5.105, 9.503, 19.665], [6.747, 7.238, 23.745], [1.717, 3.037, 16.017], [3.301, 0.686, 13.373], [6.759, 5.639, 20.096], [6.556, 1.645, 18.358], [10.248, 5.799, 22.222], [3.244, 4.425, 23.696], [8.501, 3.134, 23.318], [6.928, 8.39, 19.646], [4.999, 8.386, 23.316], [8.435, 3.168, 17.719], [1.499, 6.915, 21.93], [4.996, 1.67, 21.925], [4.998, 6.917, 21.927], [3.246, 9.676, 23.679], [4.632, 7.716, 18.999], [8.542, 9.598, 19.523], [10.279, 5.589, 20.04], [1.591, 9.359, 15.309], [10.032, 3.08, 19.865], [0.313, 9.076, 17.696], [10.246, 7.237, 23.745], [3.248, 5.798, 22.222], [1.995, 7.656, 19.242], [1.29, 4.163, 19.464], [3.16, 1.817, 16.538], [0.458, 3.493, 17.451], [6.747, 5.802, 22.219], [10.055, 1.809, 18.293], [10.252, 1.985, 23.738], [2.076, 3.998, 14.196], [8.498, 8.389, 23.317], [1.381, 5.65, 18.032], [8.503, 4.394, 21.739], [1.502, 1.669, 21.92], [1.493, 9.641, 21.732], [1.974, 2.258, 19.04], [6.75, 9.681, 23.688], [5.213, 5.445, 18.029], [5.003, 9.642, 21.733], [10.253, 4.427, 23.696], [1.439, 9.462, 19.611], [3.248, 1.982, 23.745], [6.896, 3.118, 19.745], [10.028, 8.282, 19.891], [4.993, 4.391, 21.739], [4.997, 3.134, 23.32], [0.715, 2.045, 14.469], [6.748, 4.428, 23.69], [3.284, 6.432, 18.151], [6.671, 6.962, 18.28], [10.364, 6.999, 18.365], [3.223, 5.08, 19.886], [8.496, 6.918, 21.928], [10.25, 0.55, 22.212], [6.748, 1.988, 23.741], [1.498, 8.385, 23.316], [6.748, 0.552, 22.213], [3.25, 7.235, 23.748], [10.247, 9.679, 23.687], [8.499, 1.669, 21.925], [5.882, 7.83, 16.618], [3.279, 0.016, 20.1], [1.501, 3.134, 23.318], [1.498, 4.39, 21.737], [8.522, 5.914, 18.204], [6.05, 3.653, 11.936], [6.401, 2.372, 16.488], [2.465, 10.116, 17.84], [5.494, 5.924, 14.801], [9.266, 9.763, 14.949], [4.394, 3.836, 13.136], [3.09, 7.535, 16.46], [5.116, 0.209, 18.081], [2.046, 2.245, 12.771], [1.585, 7.544, 15.037], [3.205, 4.581, 16.316], [3.666, 4.877, 14.561], [4.659, 7.601, 15.363], [9.651, 0.948, 14.22], [8.929, 8.171, 15.751], [3.383, 1.325, 18.23], [8.771, 2.113, 15.327], [10.526, 7.134, 16.016], [4.566, 9.031, 14.281], [7.913, 7.039, 14.737], [8.409, 8.272, 17.503], [8.38, 0.607, 18.143]]}, "run_times": ["melt and quench of 2 cells with the learned potential PET-MAD, 64 runs (167 atoms): 2,158 to 6,281 s each on 4 vCPUs (AMD EPYC, Intel Xeon).", "r²SCAN relaxation, 128 runs (167 atoms): 103 to 1,185 s each on 16 vCPUs (AMD EPYC, Intel Xeon).", "HSE06 single point, 4 runs (167 atoms): 488 to 725 s each on 16 vCPUs (AMD EPYC, Intel Xeon)."]}